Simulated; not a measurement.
{"formula": "Ba2AgAu7", "space_group": "P-4m2", "property": "Bader charges", "method": {"name": "r²SCAN, with Bader's analysis of the density", "program": "our DFT code", "known_error": "In our tests on over 100 crystals, our DFT code's and VASP's mean charges of an element differed by 0.01 e in the median, and by about 0.3 e at most, in perchlorates, where our DFT code's match a calculation with all the electrons."}, "notes": ["Sites are numbered by element in the order of the structure's list, and are given only where an element's atoms differ by 0.05 e or more.", "A Bader charge is not an oxidation state: in a salt it's usually smaller, and in an alloy it also counts how the atoms share the space.", "Our own script averages the atoms' charges, and gives any maximum of the density on a bond between two like atoms of a non-metal or metalloid to those atoms.", "Electrons between the atoms, as in an electride, count as an atom's unless the density has a maximum there.", "The values leave out spin–orbit coupling."], "structure": {"cell": {"a": 4.549, "c": 11.753}, "sites": [["Ba", "2g", 0, 0.5, 0.2547], ["Ag", "1a", 0, 0, 0], ["Au", "1b", 0.5, 0.5, 0], ["Au", "1c", 0.5, 0.5, 0.5], ["Au", "1d", 0, 0, 0.5], ["Au", "2g", 0, 0.5, 0.6375], ["Au", "2g", 0, 0.5, 0.8637]], "relaxed_in": "r²SCAN", "starting_structure": "a calculated one from the Alexandria database"}, "values": {"mean_charges_e": {"Ba": 1.42, "Ag": 0.06, "Au": -0.42}, "charges_of_unlike_sites_e": {"Au1": -0.39, "Au2": -0.31, "Au3": -0.32, "Au4": -0.44, "Au5": -0.51}, "mean_basin_volumes_Å3": {"Ba": 26.0, "Ag": 20.8, "Au": 24.4}}, "ground_state": {"method": "r²SCAN", "program": "our DFT code", "energy_above_hull_meV_per_atom": 44, "magnetic_order": "none"}, "run_times": {"this_property": ["Our DFT code, r²SCAN single point with Bader charges (10 atoms, 384 k-points): 69 s on 4 vCPUs (AMD EPYC)."]}}